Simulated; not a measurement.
{"formula": "CrNi2Ru", "space_group": "Pmmn", "property": "relaxed structure and formation energy", "method": {"name": "r²SCAN", "program": "dft", "known_error": "On magnetic metals in our tests, it missed measured formation enthalpies by 0.08 eV per atom and volumes by 2% on average. Its competing phases and elements may have used any of our builds. Put on one zero, their energies agreed within 0.13 meV per atom in nine of ten, but about one magnetic run in fifty ended in another state."}, "notes": ["A learned potential took the relaxation's first steps, and DFT finished it. No distortion of lower symmetry was looked for, except any that an order of spins or orbitals brings, so the crystal may be unstable against one.", "The hull is built from a list of measured and predicted phases of these elements, in the same method. Most of those were relaxed by a learned potential and then loosely by DFT, which in a few left the potential's cell as it was.", "In our tests the cohesive energies of 22 transition metals missed by 0.4 eV per atom on average, and a compound carries its elements' errors in proportion.", "The states at the Fermi level are averaged over about 0.1 eV.", "The formation energy is relative to antiferromagnetic bcc Cr, ferromagnetic fcc Ni and hcp Ru.", "Our list of phases has no other structure of this formula, so none was compared.", "r²SCAN puts the magnetic metals Cr, Fe and Co too low in energy beside many of their compounds, so one that has been made can seem unstable, most of all where that element is among its competing phases. In our tests, the formation energies of CoSb, Co₂P, Zr₂Co, HfCo₂, FeGe, FeSi and Cr₃Si lay about 0.1 to 0.2 eV per atom above measured ones, but those of Pt's alloys with Cr or Fe (CrPt₃, FePt, FePt₃ and Fe₃Pt) lay about as far below.", "The calculation leaves out spin–orbit coupling, which is strong on Ru, and can change or remove the moments, and with them the order and any gap.", "r²SCAN can give a metal moments that are too large, or that the real one lacks, and can choose the wrong order."], "structure": {"origin_choice": 2, "cell": {"a": 4.136, "b": 5.085, "c": 4.478}, "sites": [["Cr", "2a", 0.25, 0.25, 0.1636], ["Ni", "4e", 0.25, 0.498, 0.6549], ["Ru", "2b", 0.25, 0.75, 0.1641]], "relaxed_in": "r²SCAN", "before_relaxation": {"source": "a calculated one from the Alexandria database", "space_group": "Pmmn", "origin_choice": 2, "cell": {"a": 4.121, "b": 5.058, "c": 4.519}, "sites": [["Cr", "2a", 0.25, 0.25, 0.1612], ["Ni", "4e", 0.25, 0.501, 0.6513], ["Ru", "2b", 0.25, 0.75, 0.1557]]}}, "values": {"formation_energy_eV_per_atom": 0.054, "energy_above_hull_meV_per_atom": 54, "cohesive_energy_eV_per_atom": 4.72, "band_gap_eV": 0.0, "states_at_fermi_level_per_eV_per_atom": 1.0, "unenhanced_sommerfeld_coefficient_mJ_per_K2_per_mol_of_atoms": 2.36, "density_g_per_cm3": 9.54, "volume_Å3_per_atom": 11.77, "magnetic_order": "antiferromagnetic", "kind_of_order_is_decided_in_this_method": true, "net_moment_μB_per_formula_unit": 0.0, "dimensions_of_bonding": 3, "is_polar": false, "nearest_neighbours_Å": {"Ni–Ni": 2.49, "Cr–Ni": 2.54, "Cr–Ru": 2.54}, "neighbours": {"Cr": "8 Ni (2 at 2.54, 4 at 2.56 and 2 at 2.60 Å) and 4 Ru at 2.54 Å [anticuboctahedron]", "Ni": "4 Ni (2 at 2.49, 1 at 2.52 and 1 at 2.56 Å), 4 Cr (1 at 2.54, 2 at 2.56 and 1 at 2.60 Å) and 4 Ru (1 at 2.54, 2 at 2.55 and 1 at 2.62 Å) [anticuboctahedron]", "Ru": "4 Cr at 2.54 Å and 8 Ni (2 at 2.54, 4 at 2.55 and 2 at 2.62 Å) [anticuboctahedron]"}, "shortest_distances_of_other_pairs_Å": {"Cr–Cr": 3.59, "Ru–Ru": 3.59}, "lowest_mixture_of_other_formulas": [{"formula": "Ni", "share_of_atoms": 0.5}, {"formula": "Cr", "share_of_atoms": 0.25}, {"formula": "Ru", "share_of_atoms": 0.25}], "energy_above_that_mixture_meV_per_atom": 54}, "run_times": {"relaxation_and_ground_state": ["The learned potential PET-OMat, first guess at the structure, which DFT may not use (8 atoms): 10 s on 4 vCPUs (AMD EPYC).", "r²SCAN single point, 3 runs (8 atoms, spin-polarised): from 60 s (490 k-points, light settings) to 2.0 min (96 k-points) on 4 vCPUs (AMD EPYC), summing to 4.1 min.", "r²SCAN single point (16 atoms, 245 k-points, spin-polarised, light settings): 76 s on 16 vCPUs (AMD EPYC).", "r²SCAN relaxation, 3 runs (spin-polarised): from 17 s (8 atoms, 420 k-points, 6 steps) to 34 s (16 atoms, 192 k-points, 8 steps) on 16 vCPUs (AMD EPYC), summing to 75 s.", "r²SCAN single point, 9 runs (8 atoms, light settings): from 7 s (490 k-points) to 33 s (490 k-points, spin-polarised) on 4 vCPUs (AMD EPYC), summing to 2.9 min.", "r²SCAN single point, 15 runs (spin-polarised): from 12 s to 60 s (both of those: 16 atoms, 252 k-points, light settings) on 16 vCPUs (AMD EPYC), summing to 6.1 min.", "r²SCAN single point with band energies (16 atoms, 448 k-points, bands at 225 k-points, spin-polarised): 44 s on 16 vCPUs (AMD EPYC).", "Together these used 3.0 vCPU-hours."]}}